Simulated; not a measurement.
{"formula": "LaMg3Pt", "space_group": "P2_1/m", "property": "Bader charges", "method": {"name": "r²SCAN, with Bader's analysis of the density", "program": "our DFT code", "known_error": "In our tests on over 100 crystals, our DFT code's and VASP's mean charges of an element differed by 0.01 e in the median, and by about 0.3 e at most, in perchlorates, where our DFT code's match a calculation with all the electrons."}, "notes": ["Sites are numbered by element in the order of the structure's list, and are given only where an element's atoms differ by 0.05 e or more.", "A Bader charge is not an oxidation state: in a salt it's usually smaller, and in an alloy it also counts how the atoms share the space.", "Our own script averages the atoms' charges, and gives any maximum of the density on a bond between two like atoms of a non-metal or metalloid to those atoms.", "Electrons between the atoms, as in an electride, count as an atom's unless the density has a maximum there.", "The values leave out spin–orbit coupling."], "structure": {"cell": {"a": 5.671, "b": 6.007, "c": 7.449, "beta": 110.41}, "sites": [["La", "2e", 0.09, 0.25, 0.3852], ["Mg", "2e", 0.0409, 0.25, 0.8869], ["Mg", "4f", 0.4801, 0.5047, 0.2023], ["Pt", "2e", 0.6749, 0.25, 0.53]], "relaxed_in": "r²SCAN", "starting_structure": "a calculated one from the Alexandria database"}, "values": {"mean_charges_e": {"La": 1.3, "Mg": 0.64, "Pt": -3.24}, "charges_of_unlike_sites_e": {"Mg1": 0.23, "Mg2": 0.85}, "mean_basin_volumes_Å3": {"La": 24.8, "Mg": 17.1, "Pt": 42.8}}, "ground_state": {"method": "r²SCAN", "program": "our DFT code", "energy_above_hull_meV_per_atom": 56, "magnetic_order": "none"}, "run_times": {"this_property": ["Our DFT code, r²SCAN single point with Bader charges (10 atoms, 392 k-points): 18 s on 16 vCPUs (AMD EPYC)."]}}